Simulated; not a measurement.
{"formula": "BaCr(PO4)2", "space_group": "C2/m", "property": "electric field gradients and quadrupole couplings", "method": {"name": "r²SCAN+U (U = 1 eV on Cr)", "program": "dft", "known_error": "In our tests on 74 crystals, none a known magnet or with a U, 83 quadrupole couplings lay typically 10% from the measured ones, but small ones can be far off, and in four salts with nearly degenerate d orbitals Fe's Mössbauer splittings were mostly 1.6 to 3 times too large."}, "notes": ["The gradients are for atoms at rest. Vzz is the tensor's principal value of largest size. A coupling is the size of eQVzz/h, for the isotope's tabulated quadrupole moment Q (Stone, IAEA, INDC(NDS)-0833, 2021). A site's number counts its element's sites in the structure's order.", "The gradients are those of the magnetic state, whose order, uneven filling of the orbitals or slight distortion can give a site a gradient or an asymmetry that the structure's symmetry forbids. Where it makes a site's atoms differ, the largest is given. An NQR line leaves out the hyperfine field of that order, which would split it.", "The remaining notes are on the crystal's structure and ground state.", "r²SCAN+U can choose the wrong magnetic order, or give one to a crystal that really has none."], "caution": "Some of these results are doubtful; see the notes after them.", "values": {"sites": {"Ba": {"Vzz_1e21_V_per_m2": -12.4, "asymmetry": 0.22, "isotope": "137Ba", "quadrupole_coupling_size_MHz": 71.0, "highest_NQR_line_MHz": 35.8}, "Cr": {"Vzz_1e21_V_per_m2": 6.33, "asymmetry": 0.93, "isotope": "53Cr", "quadrupole_coupling_size_MHz": 23.0, "highest_NQR_line_MHz": 13.0}, "P": {"Vzz_1e21_V_per_m2": -2.43, "asymmetry": 0.65}, "O1": {"Vzz_1e21_V_per_m2": 8.97, "asymmetry": 0.46, "Vzz_axis": "towards a neighbouring P", "isotope": "17O", "quadrupole_coupling_size_MHz": 5.55, "highest_NQR_line_MHz": 1.61}, "O2": {"Vzz_1e21_V_per_m2": 7.72, "asymmetry": 0.03, "Vzz_axis": "towards a neighbouring P", "isotope": "17O", "quadrupole_coupling_size_MHz": 4.78, "highest_NQR_line_MHz": 1.43}, "O3": {"Vzz_1e21_V_per_m2": 9.71, "asymmetry": 0.41, "Vzz_axis": "at 13° to its shortest bond (to P)", "isotope": "17O", "quadrupole_coupling_size_MHz": 6.01, "highest_NQR_line_MHz": 1.75}}}, "structure": {"cell": {"a": 7.968, "b": 5.172, "c": 7.744, "beta": 95.67}, "sites": [["Ba", "2a", 0, 0, 0], ["Cr", "2c", 0, 0, 0.5], ["P", "4i", 0.373, 0, 0.7012], ["O", "4i", 0.2302, 0, 0.5504], ["O", "4i", 0.3167, 0, 0.8822], ["O", "8j", 0.0194, 0.2556, 0.3201]], "relaxed_in": "r²SCAN+U (U = 1 eV on Cr)", "starting_structure": "a calculated one, made by putting other elements into a structure from the Materials Project or the Crystallography Open Database and relaxing it with the learned potential PET-OMat"}, "ground_state": {"method": "r²SCAN+U", "program": "dft", "energy_above_hull_meV_per_atom": 7, "magnetic_order": "ferromagnetic", "kind_of_order_is_decided_in_this_method": false}, "notes_on_the_results": {"notes": ["By Löwdin's projections, O1's p orbital along the axis of Vzz holds 1.53 electrons, and the two across it 1.73 each on average; O2's p orbital along the axis of Vzz holds 1.56 electrons, and the two across it 1.75 each on average; O3's p orbital along the axis of Vzz holds 1.53 electrons, and the two across it 1.76 each on average. These counts move charge from anions to cations, so they compare only between sites with like neighbours, and to about 0.03 electron. In our tests such counts followed large changes of a gradient, but not always those of about 10%.", "Where the asymmetry is near 1, Vzz's sign and axis say little.", "The remaining notes are on the crystal's structure and ground state.", "The magnetic order is undecided, since the lowest states are too close to rank with confidence.", "The electrons with a U may settle in several states, and this is the lowest that a search found in this cell.", "In our tests on oxides of tetravalent or pentavalent Cr, so narrow a gap in r²SCAN with a U was typically a quarter of HSE06's. So it may be several times too narrow, though the only one that we could set against measurement was too wide."]}, "run_times": {"this_property": ["r²SCAN+U single point with electric field gradients (12 atoms, 256 k-points, spin-polarised): 19 s on 16 vCPUs (AMD EPYC).", "r²SCAN+U single point (12 atoms, 256 k-points, spin-polarised): 22 s on 16 vCPUs (AMD EPYC).", "Together these used 11 vCPU-minutes."]}}